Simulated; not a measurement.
{"formula": "MgGa2SiAs4", "space_group": "I-42m", "property": "point defect", "of": {"defect": "Zn on Ga's site"}, "method": {"name": "HSE06 supercell at one k-point, with the atoms held where r²SCAN left them after a search in PBEsol, and corrected for its size", "program": "VASP 6.6.1, with our DFT code for the band gap and the permittivities, and pydefect 0.10.1 for the correction", "known_error": "Only two deep acceptors' levels were checked, which were 0.06 and 0.13 eV deeper than measured."}, "notes": ["Charges from +1 to −1 were calculated, in a supercell of 48 atoms whose images lie 10.7 Å apart. There, at one mean-value k-point, away from Γ, VASP relaxed nine defect structures with PBEsol, and then, with r²SCAN, the best at each charge that the defect held. A relaxation stops, often at its first step in the second functional, once it is predicted to gain under 4 meV more in the first or 8 meV in the second, and that gain is counted. One that runs out of steps may have up to 50 meV left. The size correction (after Kumagai and Oba) uses a static permittivity of 12.5.", "Only the nearest neighbours are listed, so longer bonds may be left out.", "The remaining notes are on the crystal's structure and ground state.", "The gap in r²SCAN is typically 20 to 30% too narrow, by our tests."], "caution": "Some of these results are doubtful; see the notes after them.", "structure": {"cell": {"a": 5.769, "c": 11.111}, "sites": [["Mg", "2a", 0, 0, 0], ["Ga", "4d", 0, 0.5, 0.25], ["Si", "2b", 0, 0, 0.5], ["As", "8i", 0.2341, 0.2341, 0.3751]], "relaxed_in": "r²SCAN", "starting_structure": "a calculated one from the Alexandria database"}, "values": {"host_band_gap_eV": 1.55, "stable_charges": [0, -1], "transition_levels": [{"charges": "0/-1", "above_valence_band_eV": null, "below_conduction_band_eV": null}]}, "ground_state": {"method": "r²SCAN", "program": "our DFT code", "energy_above_hull_meV_per_atom": 14, "magnetic_order": "none"}, "notes_on_the_results": {"notes": ["VASP then ran HSE06 on three of the defect's structures and on the perfect cell, with the atoms held. Those are the states that were stable in r²SCAN or might become so, and the hybrid hasn't tested any other charge. The valence-band top is the perfect cell's highest level, moved by r²SCAN's step from its k-point to the true top, and the gap of 1.6 eV is HSE06's by our DFT code.", "A carrier is widely spread in the hybrid. In so small a cell its exchange with itself and the size correction then make its level too deep, so that isn't settled. In our tests such acceptors came out 0.15 to 0.35 eV deeper than measured.", "As the Fermi level rises through the gap, the defect's charge goes from 0 to −1. (0/−1) isn't settled, and came out 0.17 eV above the valence-band top and 1.38 eV below the conduction-band bottom. No positive state was found to be stable in the gap (though the crossing (+1/0) lies only 0.09 eV inside the valence band).", "Counting from the valence-band top, the study from r²SCAN's energies, in the same gap, has (0/−1) shallow, about 0.038 eV from the valence-band top by a hydrogen-like model.", "At a charge of −1, it has 4 As at 2.44 Å, where Ga had 4 As at 2.47 Å. At a charge of 0, with one unpaired electron and 43% of the atoms' spin on five As, it has 4 As at 2.45 to 2.49 Å, where Ga had 4 As at 2.47 Å.", "At a charge of 0 a carrier has a wide orbital, which in so small a cell gains up to 0.12 eV too much by exchange with itself, so it may be bound that much less."]}, "run_times": {"this_property": ["Our DFT code, r²SCAN single point (8 atoms, 75 k-points): 7 s on 4 vCPUs (AMD EPYC).", "Our DFT code, HSE06 single point with band energies (8 atoms, 75 k-points, bands at 2 k-points): 46 s on 16 vCPUs (AMD EPYC).", "Our DFT code, r²SCAN single point with band energies (8 atoms, 5×5×5 k-mesh, bands at 4 k-points): 8 s on 4 vCPUs (AMD EPYC).", "Our DFT code, r²SCAN DFPT Γ-point phonons, permittivity and Born charges with their ground state (8 atoms, 147 k-points, 8×8×8 k-mesh for the density and further k-points of its own for the field's response): 46 s on 16 vCPUs (AMD EPYC).", "pydefect, finite-size charge corrections, 12 runs: 2 s each on 4 vCPUs (AMD EPYC), summing to 24 s.", "Its runs, timed or not, include those on the perfect crystal, and the semilocal search for the defect's structures."]}}